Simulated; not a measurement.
{"formula": "SrAs", "space_group": "P-62m", "property": "point defect", "of": {"defect": "C on As's site", "site": ["As", "2e", 0, 0, 0.298]}, "method": {"name": "r²SCAN+rVV10 supercell at one k-point, searched from several starting structures in PBEsol, corrected for its size, and set against HSE06's band edges", "program": "VASP 6.6.1, with our DFT code for the band edges and the permittivity, and pydefect 0.10.1 for the correction", "known_error": "Twenty-four acceptors' levels were 0.26 eV from measured ones on average, and mostly too deep; formation energies were 0.5 eV off for Schottky and Frenkel pairs, nearly all in halides, and a like calculation of neutral oxygen vacancies was 0.8 eV off."}, "notes": ["Charges from +3 to −1 were calculated, in a supercell of 48 atoms whose images lie 10.3 Å apart. There, at one mean-value k-point, away from Γ, VASP relaxed 18 defect structures with PBEsol, and then, with r²SCAN+rVV10, the best at each charge that the defect held. A relaxation stops, often at its first step in the second functional, once it is predicted to gain under 4 meV more in the first or 8 meV in the second, and that gain is counted. One that runs out of steps may have up to 50 meV left. The size correction (after Kumagai and Oba) uses a static permittivity of 9.4 to 15.6 by axis. Of two sites it is on the one that is lowest at a charge of −1, by 0.10 eV in PBEsol. Its other charges were started only there, and on another site its levels may differ.", "Each charge's spin was chosen at a k-point that splits degenerate levels, and in PBEsol unless another came close there, so a higher one may be the true one. Only the nearest neighbours are listed, so longer bonds may be left out."], "caution": "Some of these results are doubtful; see the notes after them.", "structure": {"cell": {"a": 8.268, "c": 6.188}, "sites": [["Sr", "3f", 0.3116, 0, 0], ["Sr", "3g", 0.646, 0, 0.5], ["As", "2e", 0, 0, 0.298], ["As", "4h", "1/3", "2/3", 0.2076]], "relaxed_in": "r²SCAN+rVV10", "starting_structure": "a calculated one from the Materials Project"}, "values": {"host_band_gap_eV": 0.65, "stable_charges": [1, 0], "transition_levels": [{"charges": "+1/0", "above_valence_band_eV": 0.49, "below_conduction_band_eV": 0.16}], "formation_energy_with_fermi_level_at_valence_band_top_eV": {"+1": 3.28, "0": 3.77, "-1": 4.79}, "formation_energy_with_fermi_level_in_mid_gap_eV": 3.61, "growth_for_these_energies": {"favours_the_defect": "most", "chemical_potentials_from_elements_at_0_K_eV": {"C": 0.0, "As": -0.72}, "in_equilibrium_with": ["elemental C", "solid Sr₅As₄ (structure by analogy)"]}, "unpaired_electrons": {"+1": 2, "0": 1}}, "ground_state": {"method": "r²SCAN+rVV10", "program": "our DFT code", "energy_above_hull_meV_per_atom": 0, "magnetic_order": "none"}, "notes_on_the_results": {"notes": ["Aligned by the mean electrostatic potential, HSE06's valence-band top lies 0.21 eV below r²SCAN+rVV10's, and its conduction-band bottom 0.15 eV above r²SCAN+rVV10's, whose gap is 0.30 eV with the supercell's settings. Unless it is said below, a deep level stays put while those edges move, so its depth changes by that edge's shift.", "No negative state was found to be stable in the gap (though the crossing (0/−1) lies only 0.37 eV inside the conduction band).", "At a charge of 0, with one unpaired electron and 66% of the atoms' spin on one C, it has 1 As at 1.99 Å, where As had 1 As at 2.50 Å, and lies 0.4 Å off the site. At a charge of +1, with two unpaired electrons and 62% of the atoms' spin on one C, it has 1 As at 1.91 Å, where As had 1 As at 2.50 Å.", "These numbers aren't settled, and are only for information. With the Fermi level at the valence-band top, the formation energy came out at 4.17 eV at a charge of +3.", "The remaining notes are on the crystal's structure and ground state.", "In r²SCAN+rVV10, a gap as narrow as this crystal's is often half the real one, or less."]}, "run_times": {"this_property": ["Our DFT code, r²SCAN single point, 2 runs (12 atoms): 14 s (36 k-points) and 22 s (150 k-points) on 4 vCPUs (AMD EPYC).", "Our DFT code, r²SCAN single point with band energies (12 atoms, 80 k-points, bands at 64 k-points): 15 s on 16 vCPUs (AMD EPYC).", "Our DFT code, r²SCAN single point with band energies, 3 runs (12 atoms, 80 k-points): from 16 s (bands at 6 k-points) to 21 s (bands at 12 k-points) on 4 vCPUs (AMD EPYC), summing to 54 s.", "Our DFT code, HSE06 single point with band energies (12 atoms, 80 k-points, bands at 1 k-point): 72 s on 16 vCPUs (AMD EPYC).", "Our DFT code, r²SCAN DFPT Γ-point phonons, permittivity and Born charges with their ground state (12 atoms, 80 k-points, 252-point k-mesh for the density and further k-points of its own for the field's response): 2.8 min on 16 vCPUs (AMD EPYC).", "pydefect, finite-size charge corrections, 17 runs: 2 to 3 s each on 4 vCPUs, summing to 37 s.", "Its runs, timed or not, include those on the perfect crystal, and any on an element, but not those behind its hull of competing phases."]}}